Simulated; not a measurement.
{"series": "recombinative desorption, as the crystal changes (reaction: OH* + H* → H₂O(g); face: (0001); cover of the other sites: H; site: two neighbouring top atoms)", "what_changes": "the crystal", "about": "These values are gathered from the members' own records, and the series may have further members that aren't given here. A pair of members is compared in the methods that have both. The methods disagree on it if two put it in opposite orders, each by more than any stated margin, and it's otherwise too close to tell if one is within that margin. Signs are counted likewise. A percentage is null where the mean size is within the margin. Agreement between methods doesn't show that they're right.", "quantities": [{"quantity": "the barrier from the lowest earlier minimum on the surface to the saddle, in eV", "methods_and_checks": ["Plane-wave PAW DFT on slabs in the DFT code, with no zero-point terms. A learned potential proposed the structures, r²SCAN+rVV10 converged them, and any other method is a single point on those. This sort of step missed our check against measurements. Against 6 measured barriers to the desorption of H₂ from Si, Ge and diamond, and of HCl and HBr from Ge, with zero-point terms added and the lowest of our mechanisms for each, r²SCAN+rVV10 was off by 0.33 eV on average (15% of their mean size), and too high in 4. On the same structures the error was 0.34 eV (15%) in HSE06-D3(BJ), 0.43 eV (19%) in rev-vdW-DF2, 0.49 eV (21%) in RPBE. Of 8 differences over 0.3 eV between those cases, r²SCAN+rVV10 had the right sign in 8, and was off by 0.63 eV (39%) on average. Most of the references rest on desorption peaks with an assumed prefactor, and are uncertain by about 15%. The largest misses, on diamond, are each for one mechanism. RPBE has no dispersion term, so can put a state that dispersion binds, as it does a large adsorbed molecule, far too high. The methods' agreement is therefore also counted without it."], "members": [{"member": "AlN, at two neighbouring top atoms (Al–OH and Al–H), with one top atom in four uncovered", "note": "Its own record lists a doubt.", "r²SCAN+rVV10": 2.63, "HSE06-D3(BJ)": 2.65, "rev-vdW-DF2": 2.44, "RPBE": 2.38, "ωB97M-V": 2.93}, {"member": "GaN, at two neighbouring top atoms (Ga–OH and Ga–H), with one top atom in four uncovered", "r²SCAN+rVV10": 1.65, "HSE06-D3(BJ)": 1.71, "rev-vdW-DF2": 1.44, "RPBE": 1.5, "ωB97M-V": 1.86}, {"member": "InN, at two neighbouring top atoms (In–OH and In–H), with one top atom in four uncovered", "note": "Its own record lists a doubt. One of its states has partly filled levels, and so no true spin state.", "r²SCAN+rVV10": 1.26, "HSE06-D3(BJ)": 1.3, "rev-vdW-DF2": 1.03, "RPBE": 1.0}], "agreement": {"margin": 0.03, "all methods but RPBE": {"on_each_member's_sign": {"agree": 3, "disagree": 0}, "on_each_pair's_order": {"agree": 3, "disagree": 0}}, "all methods": {"on_each_member's_sign": {"agree": 3, "disagree": 0}, "on_each_pair's_order": {"agree": 3, "disagree": 0}}, "HSE06-D3(BJ) against r²SCAN+rVV10": {"on_each_member's_sign": {"agree": 3, "disagree": 0}, "on_each_pair's_order": {"agree": 3, "disagree": 0}, "mean_difference": 0.04, "mean_absolute_difference_as_percent_of_the_mean_size": 2.2, "mean_absolute_difference_in_changes_between_members_as_percent_of_their_mean_size": 2.9}, "rev-vdW-DF2 against r²SCAN+rVV10": {"on_each_member's_sign": {"agree": 3, "disagree": 0}, "on_each_pair's_order": {"agree": 3, "disagree": 0}, "mean_difference": -0.21, "mean_absolute_difference_as_percent_of_the_mean_size": 11.4, "mean_absolute_difference_in_changes_between_members_as_percent_of_their_mean_size": 2.9}, "ωB97M-V against r²SCAN+rVV10": {"on_each_member's_sign": {"agree": 2, "disagree": 0}, "on_each_pair's_order": {"agree": 1, "disagree": 0}, "mean_difference": 0.255, "mean_absolute_difference_as_percent_of_the_mean_size": 11.9, "mean_absolute_difference_in_changes_between_members_as_percent_of_their_mean_size": 9.2}, "RPBE against r²SCAN+rVV10": {"on_each_member's_sign": {"agree": 3, "disagree": 0}, "on_each_pair's_order": {"agree": 3, "disagree": 0}, "mean_difference": -0.22, "mean_absolute_difference_as_percent_of_the_mean_size": 11.9, "mean_absolute_difference_in_changes_between_members_as_percent_of_their_mean_size": 8.0}}}, {"quantity": "the largest rise on the whole way from the reactants to the products, any desorption included, in eV", "methods_and_checks": ["Plane-wave PAW DFT on slabs in the DFT code, with no zero-point terms. A learned potential proposed the structures, r²SCAN+rVV10 converged them, and any other method is a single point on those. This sort of step missed our check against measurements. Against 6 measured barriers to the desorption of H₂ from Si, Ge and diamond, and of HCl and HBr from Ge, with zero-point terms added and the lowest of our mechanisms for each, r²SCAN+rVV10 was off by 0.33 eV on average (15% of their mean size), and too high in 4. On the same structures the error was 0.34 eV (15%) in HSE06-D3(BJ), 0.43 eV (19%) in rev-vdW-DF2, 0.49 eV (21%) in RPBE. Of 8 differences over 0.3 eV between those cases, r²SCAN+rVV10 had the right sign in 8, and was off by 0.63 eV (39%) on average. Most of the references rest on desorption peaks with an assumed prefactor, and are uncertain by about 15%. The largest misses, on diamond, are each for one mechanism. RPBE has no dispersion term, so can put a state that dispersion binds, as it does a large adsorbed molecule, far too high. The methods' agreement is therefore also counted without it."], "members": [{"member": "AlN, at two neighbouring top atoms (Al–OH and Al–H), with one top atom in four uncovered", "note": "Its own record lists a doubt.", "r²SCAN+rVV10": 4.4, "HSE06-D3(BJ)": 4.39, "rev-vdW-DF2": 4.07, "RPBE": 3.53, "ωB97M-V": 4.7}, {"member": "GaN, at two neighbouring top atoms (Ga–OH and Ga–H), with one top atom in four uncovered", "r²SCAN+rVV10": 2.84, "HSE06-D3(BJ)": 2.87, "rev-vdW-DF2": 2.59, "RPBE": 2.16, "ωB97M-V": 3.07}, {"member": "InN, at two neighbouring top atoms (In–OH and In–H), with one top atom in four uncovered", "note": "Its own record lists a doubt. One of its states has partly filled levels, and so no true spin state.", "r²SCAN+rVV10": 1.45, "HSE06-D3(BJ)": 1.37, "rev-vdW-DF2": 1.03, "RPBE": 1.0}], "agreement": {"margin": 0.03, "all methods but RPBE": {"on_each_member's_sign": {"agree": 3, "disagree": 0}, "on_each_pair's_order": {"agree": 3, "disagree": 0}}, "all methods": {"on_each_member's_sign": {"agree": 3, "disagree": 0}, "on_each_pair's_order": {"agree": 3, "disagree": 0}}, "HSE06-D3(BJ) against r²SCAN+rVV10": {"on_each_member's_sign": {"agree": 3, "disagree": 0}, "on_each_pair's_order": {"agree": 3, "disagree": 0}, "mean_difference": -0.02, "mean_absolute_difference_as_percent_of_the_mean_size": 1.4, "mean_absolute_difference_in_changes_between_members_as_percent_of_their_mean_size": 3.7}, "rev-vdW-DF2 against r²SCAN+rVV10": {"on_each_member's_sign": {"agree": 3, "disagree": 0}, "on_each_pair's_order": {"agree": 3, "disagree": 0}, "mean_difference": -0.333, "mean_absolute_difference_as_percent_of_the_mean_size": 11.5, "mean_absolute_difference_in_changes_between_members_as_percent_of_their_mean_size": 5.8}, "ωB97M-V against r²SCAN+rVV10": {"on_each_member's_sign": {"agree": 2, "disagree": 0}, "on_each_pair's_order": {"agree": 1, "disagree": 0}, "mean_difference": 0.265, "mean_absolute_difference_as_percent_of_the_mean_size": 7.3, "mean_absolute_difference_in_changes_between_members_as_percent_of_their_mean_size": 4.5}, "RPBE against r²SCAN+rVV10": {"on_each_member's_sign": {"agree": 3, "disagree": 0}, "on_each_pair's_order": {"agree": 3, "disagree": 0}, "mean_difference": -0.667, "mean_absolute_difference_as_percent_of_the_mean_size": 23.0, "mean_absolute_difference_in_changes_between_members_as_percent_of_their_mean_size": 14.2}}}, {"quantity": "the reaction energy, in eV", "methods_and_checks": ["Plane-wave PAW DFT on slabs in the DFT code, with no zero-point terms. A learned potential proposed the structures, r²SCAN+rVV10 converged them, and any other method is a single point on those. This sort of step missed our check against measurements. Against 6 measured barriers to the desorption of H₂ from Si, Ge and diamond, and of HCl and HBr from Ge, with zero-point terms added and the lowest of our mechanisms for each, r²SCAN+rVV10 was off by 0.33 eV on average (15% of their mean size), and too high in 4. On the same structures the error was 0.34 eV (15%) in HSE06-D3(BJ), 0.43 eV (19%) in rev-vdW-DF2, 0.49 eV (21%) in RPBE. Of 8 differences over 0.3 eV between those cases, r²SCAN+rVV10 had the right sign in 8, and was off by 0.63 eV (39%) on average. Most of the references rest on desorption peaks with an assumed prefactor, and are uncertain by about 15%. The largest misses, on diamond, are each for one mechanism. RPBE has no dispersion term, so can put a state that dispersion binds, as it does a large adsorbed molecule, far too high. The methods' agreement is therefore also counted without it."], "members": [{"member": "AlN, at two neighbouring top atoms (Al–OH and Al–H), with one top atom in four uncovered", "note": "Its own record lists a doubt.", "r²SCAN+rVV10": 4.4, "HSE06-D3(BJ)": 4.39, "rev-vdW-DF2": 4.07, "RPBE": 3.53, "ωB97M-V": 4.7}, {"member": "GaN, at two neighbouring top atoms (Ga–OH and Ga–H), with one top atom in four uncovered", "r²SCAN+rVV10": 2.84, "HSE06-D3(BJ)": 2.87, "rev-vdW-DF2": 2.59, "RPBE": 2.16, "ωB97M-V": 3.07}, {"member": "InN, at two neighbouring top atoms (In–OH and In–H), with one top atom in four uncovered", "note": "Its own record lists a doubt. One of its states has partly filled levels, and so no true spin state.", "r²SCAN+rVV10": 1.45, "HSE06-D3(BJ)": 1.37, "rev-vdW-DF2": 1.0, "RPBE": 0.67}], "agreement": {"margin": 0.03, "all methods but RPBE": {"on_each_member's_sign": {"agree": 3, "disagree": 0}, "on_each_pair's_order": {"agree": 3, "disagree": 0}}, "all methods": {"on_each_member's_sign": {"agree": 3, "disagree": 0}, "on_each_pair's_order": {"agree": 3, "disagree": 0}}, "HSE06-D3(BJ) against r²SCAN+rVV10": {"on_each_member's_sign": {"agree": 3, "disagree": 0}, "on_each_pair's_order": {"agree": 3, "disagree": 0}, "mean_difference": -0.02, "mean_absolute_difference_as_percent_of_the_mean_size": 1.4, "mean_absolute_difference_in_changes_between_members_as_percent_of_their_mean_size": 3.7}, "rev-vdW-DF2 against r²SCAN+rVV10": {"on_each_member's_sign": {"agree": 3, "disagree": 0}, "on_each_pair's_order": {"agree": 3, "disagree": 0}, "mean_difference": -0.343, "mean_absolute_difference_as_percent_of_the_mean_size": 11.9, "mean_absolute_difference_in_changes_between_members_as_percent_of_their_mean_size": 6.8}, "ωB97M-V against r²SCAN+rVV10": {"on_each_member's_sign": {"agree": 2, "disagree": 0}, "on_each_pair's_order": {"agree": 1, "disagree": 0}, "mean_difference": 0.265, "mean_absolute_difference_as_percent_of_the_mean_size": 7.3, "mean_absolute_difference_in_changes_between_members_as_percent_of_their_mean_size": 4.5}, "RPBE against r²SCAN+rVV10": {"on_each_member's_sign": {"agree": 3, "disagree": 0}, "on_each_pair's_order": {"agree": 3, "disagree": 0}, "mean_difference": -0.777, "mean_absolute_difference_as_percent_of_the_mean_size": 26.8, "mean_absolute_difference_in_changes_between_members_as_percent_of_their_mean_size": 6.4}}}]}